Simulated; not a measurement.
{"series": "RhF4*, on the clean faces of conductors", "what_changes": "the face", "about": "These values are gathered from the members' own records, and the series may have further members that aren't given here. A pair of members is compared in the methods that have both. The methods disagree on it if two put it in opposite orders, each by more than any stated margin, and it's otherwise too close to tell if one is within that margin. Signs are counted likewise. A percentage is null where the mean size is within the margin. Agreement between methods doesn't show that they're right.", "quantities": [{"quantity": "the energy of RhF4(g) → RhF4*, in eV", "methods_and_checks": ["Plane-wave PAW DFT. rev-vdW-DF2 made the structures and vibrations, from starts that learned potentials proposed, and r²SCAN+rVV10, optB88-vdW and RPBE are single points on those structures. optB88-vdW is close kin to rev-vdW-DF2, so their agreement shows little, and RPBE has no dispersion, so it binds large fragments too weakly. A star marks what is adsorbed. Each fragment is alone in its cell on a clean face, where a film that grows is crowded and rough. Energies are electronic, with no zero-point energy unless they say so. Against 9 binding energies of H, O and small molecules on Ru, Rh and Ir, derived from measurements, the mean absolute error was 0.33 eV (29% of the mean size) in rev-vdW-DF2, 0.49 (43%) in r²SCAN+rVV10, 0.33 (29%) in optB88-vdW and 0.29 (25%) in RPBE. In rev-vdW-DF2, all of them were too strong. RPBE's error is mostly that of NH₃ and two alkanes, which it binds too weakly or not at all. In rev-vdW-DF2, 7 differences between them of over 0.2 eV (0.61 on average) were 25% off, and 100% had the right sign. So rev-vdW-DF2 missed our pass mark (0.2 eV and 25%, with differences under 50% off and 85% right in sign). Trends between faces are barely tested. No measured case had a halogen, a precursor or a large ligand, or was on Mo or a compound. In all 26 whole reactions that were checked against tabulated enthalpies (of metal halides, carbonyls and RuO₄), all four methods put the way from the gaseous precursor to the film too far uphill, by a mean 1.6 to 1.9 eV a molecule (47% to 57% of the mean size). Their spread doesn't show this error, and how it's shared among the steps is unknown."], "members": [{"member": "MnP-type RhSi(011)", "rev-vdW-DF2": -5.87, "r²SCAN+rVV10": -6.35, "optB88-vdW": -6.05, "RPBE": -4.57}, {"member": "Rh(111)", "rev-vdW-DF2": -3.95, "r²SCAN+rVV10": -4.57, "optB88-vdW": -4.11, "RPBE": -2.48}, {"member": "RhAl(110)", "rev-vdW-DF2": -6.54, "r²SCAN+rVV10": -6.84, "optB88-vdW": -6.87, "RPBE": -5.2}], "agreement": {"margin": 0.05, "all methods but RPBE": {"on_each_member's_sign": {"agree": 3, "disagree": 0}, "on_each_pair's_order": {"agree": 3, "disagree": 0}}, "all methods": {"on_each_member's_sign": {"agree": 3, "disagree": 0}, "on_each_pair's_order": {"agree": 3, "disagree": 0}}, "r²SCAN+rVV10 against rev-vdW-DF2": {"on_each_member's_sign": {"agree": 3, "disagree": 0}, "on_each_pair's_order": {"agree": 3, "disagree": 0}, "mean_difference": -0.467, "mean_absolute_difference_as_percent_of_the_mean_size": 8.6, "mean_absolute_difference_in_changes_between_members_as_percent_of_their_mean_size": 12.4}, "optB88-vdW against rev-vdW-DF2": {"on_each_member's_sign": {"agree": 3, "disagree": 0}, "on_each_pair's_order": {"agree": 3, "disagree": 0}, "mean_difference": -0.223, "mean_absolute_difference_as_percent_of_the_mean_size": 4.1, "mean_absolute_difference_in_changes_between_members_as_percent_of_their_mean_size": 6.6}, "RPBE against rev-vdW-DF2": {"on_each_member's_sign": {"agree": 3, "disagree": 0}, "on_each_pair's_order": {"agree": 3, "disagree": 0}, "mean_difference": 1.37, "mean_absolute_difference_as_percent_of_the_mean_size": 25.1, "mean_absolute_difference_in_changes_between_members_as_percent_of_their_mean_size": 6.6}}}]}